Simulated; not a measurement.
{"formula": "Na2Mn2OSe2", "space_group": "I4/mmm", "property": "orbital make-up of the electronic states", "method": {"name": "r²SCAN, with Löwdin's projections of the states", "program": "our DFT code", "known_error": "In our tests on 61 crystals, our DFT code and VASP agreed within 0.05 eV on a centre and 1 point on a share nine times in ten, but another choice of orbitals often changes a share by 10 to 60% of itself, and typically moves a centre by 0.1 eV, or by 0.3 for an early metal's d and 0.7 for a metal's p."}, "notes": ["Our DFT code projects the states on free atoms' orbitals, made orthogonal by Löwdin's method, and our own script averages over energy, so counts and shares are approximate.", "A shell's centre is the mean energy of the middle 80% of its filled states, over all its element's atoms, and its marks are the means around their 10% and 90% points. Its count includes its share of the bonds, so a formally empty shell has one too.", "What a shell has below the lowest energy that is counted, as in the 2s bands of N, O and F, is left out, so its count can be short.", "Energies are from the valence-band top, and states are counted down to −12 eV. A shell may have gaps between its marks, so its centre is a mean and needn't be a level. Weight in a distant band can pull a mark far out, and the centre too.", "The shares of the highest filled and the lowest empty state are means over any states that are degenerate with them. Those within 0.3 eV can differ, since a flatter band nearby can outweigh that state.", "The rest of the states lies in shells that aren't named, such as most elements' outer s, or in no orbital, as between the atoms. At the lowest empty state it is so large that the named shells are a poor description. Most metals' empty p shells aren't projected on, so their neighbours' counts and shares take in part of that weight.", "These states are calculated without spin–orbit coupling, which would split Se 4p.", "The remaining notes are on the crystal's structure and ground state.", "r²SCAN can choose the wrong magnetic order, or give one to a crystal that really has none."], "caution": "The crystal's structure or ground state is in some doubt; see the notes after the results.", "values": {"filled_shells": {"Mn 3d": {"electrons_per_atom": 5.3, "centre_eV": -3.26, "lower_mark_eV": -5.2, "upper_mark_eV": -1.4}, "O 2p": {"electrons_per_atom": 5.2, "centre_eV": -4.91, "lower_mark_eV": -6.6, "upper_mark_eV": -1.9}, "Se 4p": {"electrons_per_atom": 5.2, "centre_eV": -2.93, "lower_mark_eV": -4.8, "upper_mark_eV": -1.2}}, "shares_within_0.3_eV_of_the_valence_band_top_percent": {"Mn 3d": 41, "Se 4p": 35, "O 2p": 18, "the rest": 6}, "shares_within_0.3_eV_of_the_conduction_band_bottom_percent": {"Mn 3d": 80, "Se 4p": 2, "the rest": 18}, "shares_of_the_highest_filled_state_percent": {"Mn 3d": 39, "Se 4p": 37, "O 2p": 19, "the rest": 4}, "shares_of_the_lowest_empty_state_percent": {"Mn 3d": 58, "Se 4p": 2, "the rest": 40}}, "structure": {"cell": {"a": 4.169, "c": 14.813}, "sites": [["Na", "4e", 0, 0, 0.1718], ["Mn", "4c", 0, 0.5, 0], ["O", "2a", 0, 0, 0], ["Se", "4e", 0, 0, 0.3723]], "relaxed_in": "r²SCAN", "starting_structure": "a calculated one from the Alexandria database"}, "ground_state": {"method": "r²SCAN", "program": "our DFT code", "energy_above_hull_meV_per_atom": 9, "magnetic_order": "antiferromagnetic"}, "notes_on_the_results": {"notes": ["The remaining notes are on the crystal's structure and ground state.", "Without a U, the gap in r²SCAN of a compound with moments on an open d shell can be several times too narrow."]}, "run_times": {"this_property": ["Our DFT code, r²SCAN single point with density of states (7 atoms, 6×6×6 k-mesh, 14×14×14 k-mesh for the density of states, spin-polarised): 23 s on 16 vCPUs (AMD EPYC)."]}}